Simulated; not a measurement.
{"formula": "K2Cu3Zn(PO4)3F", "space_group": "P2_1/m", "property": "electric field gradients and quadrupole couplings", "method": {"name": "r²SCAN+U (U = 3 eV on Cu)", "program": "dft", "known_error": "In our tests on 74 crystals, none a known magnet or with a U, 83 quadrupole couplings lay typically 10% from the measured ones, but small ones can be far off, and in four salts with nearly degenerate d orbitals Fe's Mössbauer splittings were mostly 1.6 to 3 times too large."}, "notes": ["The gradients are for atoms at rest. Vzz is the tensor's principal value of largest size. A coupling is the size of eQVzz/h, for the isotope's tabulated quadrupole moment Q (Stone, IAEA, INDC(NDS)-0833, 2021). A site's number counts its element's sites in the structure's order.", "The gradients are those of the magnetic state, whose order, uneven filling of the orbitals or slight distortion can give a site a gradient or an asymmetry that the structure's symmetry forbids. Where it makes a site's atoms differ, the largest is given. An NQR line leaves out the hyperfine field of that order, which would split it.", "The remaining notes are on the crystal's structure and ground state.", "In our tests on ten oxides and oxychlorides of divalent Cu, the gap in r²SCAN with a U missed measured ones by 0.4 eV on average, and was from 1.0 too narrow to 0.4 too wide.", "r²SCAN+U can choose the wrong magnetic order, or give one to a crystal that really has none."], "caution": "Some of these results are doubtful; see the notes after them.", "structure": {"cell": {"a": 4.893, "b": 14.351, "c": 7.878, "beta": 90.09}, "sites": [["K", "2a", 0, 0, 0], ["K", "2e", 0.0518, 0.25, 0.3604], ["Cu", "2c", 0, 0, 0.5], ["Cu", "4f", 0.4377, 0.6382, 0.3546], ["Zn", "2e", 0.5334, 0.25, 0.045], ["P", "2e", 0.0281, 0.25, 0.817], ["P", "4f", 0.4964, 0.5664, 0.7071], ["O", "2e", 0.3474, 0.25, 0.8236], ["O", "2e", 0.921, 0.25, 1.0008], ["O", "4f", 0.0616, 0.6617, 0.2787], ["O", "4f", 0.1917, 0.5771, 0.6607], ["O", "4f", 0.3308, 0.0786, 0.46], ["O", "4f", 0.4169, 0.1401, 0.1652], ["O", "4f", 0.4454, 0.5299, 0.2159], ["F", "2e", 0.5582, 0.25, 0.5076]], "relaxed_in": "r²SCAN+U (U = 3 eV on Cu)", "starting_structure": "a measured one from the Crystallography Open Database"}, "values": {"sites": {"K1": {"Vzz_1e21_V_per_m2": -2.35, "asymmetry": 0.26, "isotope": "39K", "quadrupole_coupling_size_MHz": 3.43, "highest_NQR_line_MHz": 1.73}, "K2": {"Vzz_1e21_V_per_m2": 1.79, "asymmetry": 0.47, "isotope": "39K", "quadrupole_coupling_size_MHz": 2.62, "highest_NQR_line_MHz": 1.35}, "Cu1": {"Vzz_1e21_V_per_m2": -11.6, "asymmetry": 0.16, "Vzz_axis": "at 89° to its shortest bond (to O)", "isotope": "63Cu", "quadrupole_coupling_size_MHz": 61.5, "highest_NQR_line_MHz": 30.9}, "Cu2": {"Vzz_1e21_V_per_m2": -16.9, "asymmetry": 0.67, "Vzz_axis": "at 88° to its shortest bond (to O)", "isotope": "63Cu", "quadrupole_coupling_size_MHz": 90.0, "highest_NQR_line_MHz": 48.2}, "Zn": {"Vzz_1e21_V_per_m2": 1.71, "asymmetry": 0.37, "isotope": "67Zn", "quadrupole_coupling_size_MHz": 5.03, "highest_NQR_line_MHz": 1.47}, "P1": {"Vzz_1e21_V_per_m2": 1.27, "asymmetry": 0.05}, "P2": {"Vzz_1e21_V_per_m2": 1.66, "asymmetry": 0.59}, "O1": {"Vzz_1e21_V_per_m2": 8.46, "asymmetry": 0.34, "isotope": "17O", "quadrupole_coupling_size_MHz": 5.23, "highest_NQR_line_MHz": 1.54}, "O2": {"Vzz_1e21_V_per_m2": 9.07, "asymmetry": 0.57, "isotope": "17O", "quadrupole_coupling_size_MHz": 5.61, "highest_NQR_line_MHz": 1.59}, "O3": {"Vzz_1e21_V_per_m2": 8.73, "asymmetry": 0.72, "isotope": "17O", "quadrupole_coupling_size_MHz": 5.4, "highest_NQR_line_MHz": 1.5}, "O4": {"Vzz_1e21_V_per_m2": 9.03, "asymmetry": 0.37, "isotope": "17O", "quadrupole_coupling_size_MHz": 5.59, "highest_NQR_line_MHz": 1.63}, "O5": {"Vzz_1e21_V_per_m2": -9.9, "asymmetry": 0.68, "isotope": "17O", "quadrupole_coupling_size_MHz": 6.13, "highest_NQR_line_MHz": 1.71}, "O6": {"Vzz_1e21_V_per_m2": 10.0, "asymmetry": 0.24, "isotope": "17O", "quadrupole_coupling_size_MHz": 6.21, "highest_NQR_line_MHz": 1.84}, "O7": {"Vzz_1e21_V_per_m2": 8.74, "asymmetry": 0.58, "isotope": "17O", "quadrupole_coupling_size_MHz": 5.41, "highest_NQR_line_MHz": 1.53}, "F": {"Vzz_1e21_V_per_m2": 8.22, "asymmetry": 0.88}}}, "ground_state": {"method": "r²SCAN+U", "program": "dft", "energy_above_hull_meV_per_atom": 0, "magnetic_order": "antiferromagnetic"}, "notes_on_the_results": {"notes": ["By Löwdin's projections, Cu1's d orbitals hold 9.25 electrons, and dxy + dx²−y² − (dxz + dyz)/2 − dz² is −0.66, with z along the axis of Vzz; Cu2's d orbitals hold 9.23 electrons, and dxy + dx²−y² − (dxz + dyz)/2 − dz² is −0.67, with z along the axis of Vzz. These counts move charge from anions to cations, so they compare only between sites with like neighbours, and to about 0.03 electron. A positive imbalance makes Vzz more positive, but uneven p orbitals, which aren't counted, often outweigh it.", "Where the asymmetry is near 1, Vzz's sign and axis say little.", "The remaining notes are on the crystal's structure and ground state.", "The electrons with a U may settle in several states, and this is the lowest that a search found in this cell."]}, "run_times": {"this_property": ["r²SCAN+U single point with electric field gradients (44 atoms, 72 k-points, spin-polarised): 2.2 min on 16 vCPUs (AMD EPYC).", "r²SCAN+U single point (44 atoms, 72 k-points, spin-polarised): 3.0 min on 16 vCPUs (AMD EPYC).", "Together these used 82 vCPU-minutes."]}}